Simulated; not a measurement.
{"formula": "La7SbBr12", "space_group": "R-3", "property": "relaxed structure and formation energy", "method": {"name": "r²SCAN+rVV10", "program": "dft"}, "notes": ["DFT took every step of the relaxation. No distortion of lower symmetry was looked for, except any that an order of spins or orbitals brings, so the crystal may be unstable against one.", "The values with spin–orbit coupling rest on a further run, with no atom moved. All the others leave it out.", "The hull is built from a list of measured and predicted phases of these elements, in the same method. Most of those were relaxed by a learned potential and then loosely by DFT, which in a few left the potential's cell as it was.", "The states at the Fermi level are averaged over about 0.1 eV.", "A label such as La1 counts that element's sites, in the structure's order.", "Our list of phases has no other structure of this formula, so none was compared."], "caution": "Some of these results are doubtful; see the notes after them.", "values": {"formation_energy_eV_per_atom": -1.962, "energy_above_hull_meV_per_atom": 70, "cohesive_energy_eV_per_atom": 4.47, "band_gap_eV": 0.0, "states_at_fermi_level_per_eV_per_atom": 0.37, "unenhanced_sommerfeld_coefficient_mJ_per_K2_per_mol_of_atoms": 0.87, "density_g_per_cm3": 4.84, "volume_Å3_per_atom": 35.19, "magnetic_order": "none", "formation_energy_with_spin_orbit_eV_per_atom": -1.959, "band_gap_with_spin_orbit_eV": 0.0, "states_at_fermi_level_with_spin_orbit_per_eV_per_atom": 0.37, "dimensions_of_bonding": 3, "is_polar": false, "nearest_neighbours_Å": {"La–Sb": 3.0, "La–Br": 3.04}, "neighbours": {"La1": "6 Br at 3.04 Å [LaBr₆ octahedron, angles 83 to 97°]", "La2": "1 Sb at 3.00 Å and 5 Br at 3.04 to 3.09 Å", "Sb": "6 La at 3.00 Å [octahedron]", "Br1": "3 La (1 at 3.04, 1 at 3.06 and 1 at 3.08 Å)", "Br2": "3 La (1 at 3.04, 1 at 3.07 and 1 at 3.09 Å)"}, "lowest_mixture_of_other_formulas": [{"formula": "La2Br5", "space_group": "P2_1/m", "share_of_atoms": 0.739, "formation_energy_eV_per_atom": -2.213, "structure_is_from": "the Materials Project"}, {"formula": "La5Sb3Br", "space_group": "P6_3/mcm", "share_of_atoms": 0.15, "formation_energy_eV_per_atom": -1.458, "structure_is_from": "the Materials Project"}, {"formula": "LaBr", "space_group": "P6_3/mmc", "share_of_atoms": 0.111, "formation_energy_eV_per_atom": -1.605, "structure_is_by_analogy": true}], "energy_above_that_mixture_meV_per_atom": 70}, "structure": {"cell": {"a": 15.576, "c": 10.049}, "sites": [["La", "3a", 0, 0, 0], ["La", "18f", 0.0504, 0.1752, 0.3249], ["Sb", "3b", 0, 0, 0.5], ["Br", "18f", 0.0288, 0.5938, 0.1673], ["Br", "18f", 0.0536, 0.1894, 0.8489]], "relaxed_in": "r²SCAN+rVV10", "before_relaxation": {"source": "a calculated one from the Alexandria database", "space_group": "R-3", "cell": {"a": 15.851, "c": 10.303}, "sites": [["La", "3a", 0, 0, 0], ["La", "18f", 0.0468, 0.1738, 0.3327], ["Sb", "3b", 0, 0, 0.5], ["Br", "18f", 0.0274, 0.587, 0.1648], ["Br", "18f", 0.0481, 0.1797, 0.8436]]}}, "notes_on_the_results": {"notes": ["Through its 6 Br, La1 shares edges with 6 La. Through its 5 Br, La2 shares edges with 2 La, and corners with 6 La (La–Br–La 86 to 176°). That count leaves out Sb.", "Started from a learned potential's guess instead, DFT relaxes the crystal into another form, which isn't clearly lower.", "The formation energy is relative to double hcp La, rhombohedral Sb and solid Br₂.", "No lower state came from starting with parallel spins.", "With spin–orbit coupling it has no gap, as the last band that the electrons could fill and the next overlap by at least 0.11 eV. Without it there is none, as they overlap by at least 0.10 eV. The two overlaps come from different k-points, so a change in them needn't all be the coupling's. With so many states at the Fermi level, that doesn't mean that it is near a gap."], "on_the_method": {"known_error": "On compounds with a large volume per atom in our tests, it missed measured formation enthalpies by 0.06 eV per atom and volumes by 1.7% on average. Its competing phases and elements may have used any of our builds. Put on one zero, their energies agreed within 0.13 meV per atom in nine of ten, but about one magnetic run in fifty ended in another state."}}, "run_times": {"relaxation_and_ground_state": ["The learned potential PET-MAD, first guess at the structure, which DFT may not use (20 atoms): 15 s on 4 vCPUs (AMD EPYC).", "r²SCAN+rVV10 single point, 19 runs: from 11 s (20 atoms, 3×3×3 k-mesh, spin-polarised, light settings) to 4.9 min (40 atoms, 80 k-points, spin-polarised) on 16 vCPUs (Intel Xeon), summing to 19 min.", "r²SCAN+rVV10 single point, 2 runs (20 atoms, 3×3×3 k-mesh, light settings): 16 s each on 4 vCPUs (Intel Xeon).", "r²SCAN+rVV10 relaxation, 8 runs: from 22 s (20 atoms, 3×3×3 k-mesh, 5 steps) to 3.9 min (40 atoms, 32 k-points, spin-polarised, 6 steps) on 16 vCPUs, summing to 14 min.", "r²SCAN+rVV10 single point with band energies (20 atoms, 4×4×4 k-mesh, bands at 84 k-points): 40 s on 16 vCPUs (Intel Xeon).", "r²SCAN+rVV10 single point with density of states (20 atoms, 3×3×3 k-mesh, 6×6×6 k-mesh for the density of states): 37 s on 16 vCPUs (Intel Xeon).", "r²SCAN+rVV10+SOC single point with density of states (20 atoms, 3×3×3 k-mesh, 6×6×6 k-mesh for the density of states): 4.5 min on 16 vCPUs (AMD EPYC).", "r²SCAN+rVV10+SOC single point with band energies (20 atoms, 3×3×3 k-mesh, bands at 11 k-points): 35 s on 16 vCPUs (Intel Xeon).", "Together these used 11 vCPU-hours."]}}